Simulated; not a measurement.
{"formula": "Ni3CoF8", "space_group": "C222", "property": "Bader charges", "method": {"name": "r²SCAN+U (U = 2.4 eV on Ni and 2.3 eV on Co), with Bader's analysis of the density", "program": "our DFT code", "known_error": "In our tests on over 100 crystals, our DFT code's and VASP's mean charges of an element differed by 0.01 e in the median, and by about 0.3 e at most, in perchlorates, where our DFT code's match a calculation with all the electrons."}, "notes": ["A Bader charge is not an oxidation state: in a salt it's usually smaller, and in an alloy it also counts how the atoms share the space.", "Our own script averages the atoms' charges, and gives any maximum of the density on a bond between two like atoms of a non-metal or metalloid to those atoms.", "The remaining notes are on the crystal's structure and ground state.", "In our tests on five chlorides and bromides, the gap in r²SCAN with a U was up to 1.5 eV too narrow. We have tested no fluoride, whose gap may be several eV too narrow.", "r²SCAN+U can choose the wrong magnetic order, or give one to a crystal that really has none."], "caution": "The crystal's structure or ground state is in some doubt; see the notes after the results.", "values": {"mean_charges_e": {"Ni": 1.5, "Co": 1.53, "F": -0.75}, "mean_basin_volumes_Å3": {"Ni": 9.1, "Co": 9.2, "F": 14.1}}, "structure": {"cell": {"a": 5.431, "b": 9.196, "c": 5.979}, "sites": [["Ni", "2a", 0, 0, 0], ["Ni", "4k", 0.25, 0.25, 0.7518], ["Co", "2d", 0, 0, 0.5], ["F", "4g", 0, 0.219, 0], ["F", "4h", 0, 0.2217, 0.5], ["F", "8l", 0.2442, 0.0311, 0.7538]], "relaxed_in": "r²SCAN+U (U = 2.4 eV on Ni and 2.3 eV on Co)", "starting_structure": "a calculated one from the Alexandria database"}, "ground_state": {"method": "r²SCAN+U", "program": "our DFT code", "energy_above_hull_meV_per_atom": 100, "magnetic_order": "ferrimagnetic", "kind_of_order_is_decided_in_this_method": false}, "notes_on_the_results": {"notes": ["The remaining notes are on the crystal's structure and ground state.", "The magnetic order is undecided, since the lowest states are too close to rank with confidence."]}, "run_times": {"this_property": ["Our DFT code, r²SCAN+U single point with Bader charges (12 atoms, 240 k-points, spin-polarised): 37 s on 16 vCPUs (AMD EPYC)."]}}